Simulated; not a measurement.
{"formula": "CaAgAu4", "space_group": "F-43m", "property": "Mössbauer parameters", "of": {"nucleus": "197Au"}, "method": {"name": "r²SCAN", "program": "dft", "known_error": "Those of linear gold(I) were 11 to 38% too small, and those of square-planar gold(III) up to 1.9 mm/s off, most of all where the measured one is near zero."}, "notes": ["Spin–orbit coupling is left out, which can move the gradients at and beside Au. In our tests it moved some heavy elements' by next to nothing, and Bi's in Bi₂Se₃ by over half."], "structure": {"cell": {"a": 7.805}, "sites": [["Ca", "4a", 0, 0, 0], ["Ag", "4c", 0.25, 0.25, 0.25], ["Au", "16e", 0.6246, 0.6246, 0.6246]], "relaxed_in": "r²SCAN", "starting_structure": "a calculated one from the Open Quantum Materials Database"}, "values": {"sites": {"Au": {"isomer_shift_mm_per_s": null, "quadrupole_splitting_mm_per_s": -3.04, "Vzz_1e21_V_per_m2": -28.7, "asymmetry": 0, "Vzz_axis": "along ⟨111⟩"}}}, "ground_state": {"method": "r²SCAN", "program": "dft", "energy_above_hull_meV_per_atom": 12, "magnetic_order": "none"}, "notes_on_the_results": {"notes": ["The parameters are for atoms at rest. Velocities are for the γ ray of 77.3 keV. The splitting has the sign of eQVzz, for the ground level's tabulated quadrupole moment Q of +547 mb (Stone, IAEA, INDC(NDS)-0833, 2021).", "At Au the isomer shift comes out as +1.90 mm/s.", "By Löwdin's projections in the DFT code, Au's d orbitals hold 9.72 electrons, and dxy + dx²−y² − (dxz + dyz)/2 − dz² is +0.04, with z along the axis of Vzz. These counts move charge from anions to cations, so they compare only between sites with like neighbours, and to about 0.03 electron. A positive imbalance makes Vzz more positive, but uneven p orbitals, which aren't counted, often outweigh it.", "The isomer shift is against a source in Pt, from the density at the nucleus by a straight line that is fitted to the measured shifts of 12 sites. It misses those by nearly a fifth of their range, so the shift isn't given as a value."]}, "run_times": {"this_property": ["r²SCAN single point with electric field gradients (6 atoms, 15×15×15 k-mesh): 53 s on 4 vCPUs (Intel Xeon).", "r²SCAN single point with electric field gradients on a coarser k-mesh as a check (6 atoms, 12×12×12 k-mesh): 12 s on 4 vCPUs (Intel Xeon).", "r²SCAN single point (6 atoms, 9×9×9 k-mesh): 16 s on 4 vCPUs (AMD EPYC).", "Together these used 5.4 vCPU-minutes."]}}